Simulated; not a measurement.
{"material": "amorphous Ge₂₂As₁₄Se₅₃Te₁₁", "nominal_atomic_percent": {"As": 14.0, "Ge": 22.0, "Se": 53.0, "Te": 11.0}, "how_its_cells_were_made": "A learned potential (a NEP) cooled 6 melts of about 100 atoms (starting temperature 1200 K) at 0.7 K/ps, under 0.3 GPa, and another, PET-MAD, annealed them. VASP, in r²SCAN+rVV10 without spin, then relaxed each glass's atoms and volume at 0 K. The melts were cooled under a load, which was chosen to bring six trial glasses near their measured densities. So fast a quench leaves more disorder than a real glass has, and the composition may really crystallise or unmix.", "cell": "Number 2 of 6. One cell's values scatter about the glass's.", "atoms_in_the_cell": {"As": 14, "Ge": 22, "Se": 53, "Te": 11}, "structure": {"method": "A learned potential's quench, last relaxed in r²SCAN+rVV10 by our DFT code.", "cubic_cell_side_angstrom": 14.642, "positions_angstrom": {"As": [[0.64, 13.78, 3.45], [9.54, 9.54, 7.61], [1.6, 10.12, 2.8], [2.16, 1.61, 8.07], [11.41, 8.77, 2.82], [13.21, 5.42, 13.91], [1.43, 3.09, 2.84], [0.69, 11.01, 4.88], [12.85, 14.04, 0.47], [6.59, 5.75, 10.56], [4.07, 4.7, 4.63], [7.39, 12.35, 5.63], [4.74, 0.3, 5.45], [9.37, 12.02, 14.45]], "Ge": [[4.75, 13.27, 12.18], [7.44, 14.42, 2.64], [5.71, 5.85, 3.2], [9.72, 7.16, 0.7], [9.72, 11.41, 10.54], [10.87, 0.8, 1.01], [8.1, 6.92, 5.65], [0.45, 8.4, 0.05], [2.28, 1.36, 11.98], [6.96, 6.26, 14.35], [11.57, 14.63, 7.07], [8.23, 14.18, 13.71], [14.6, 5.3, 8.81], [0.31, 4.62, 12.33], [2.92, 10.29, 12.94], [7.8, 8.23, 8.81], [14.36, 13.5, 7.98], [7.36, 8.87, 4.4], [1.35, 12.78, 11.05], [8.59, 1.07, 6.57], [0.81, 4.62, 5.89], [1.0, 7.93, 11.13]], "Se": [[14.27, 10.17, 1.36], [6.45, 9.86, 9.93], [13.94, 8.55, 12.63], [8.72, 6.83, 10.5], [13.31, 4.98, 6.85], [6.46, 6.84, 7.37], [10.85, 13.46, 10.56], [10.97, 9.62, 9.55], [14.19, 7.57, 9.28], [11.39, 8.83, 0.39], [6.41, 10.22, 6.17], [8.04, 3.23, 7.57], [13.87, 3.71, 10.42], [6.27, 12.54, 3.49], [10.78, 1.54, 5.52], [12.81, 12.72, 6.34], [8.96, 10.53, 12.61], [2.82, 8.56, 14.54], [9.63, 14.13, 8.45], [9.73, 1.38, 13.66], [3.57, 1.91, 10.08], [7.74, 5.08, 4.22], [3.56, 0.16, 13.56], [0.11, 6.21, 0.94], [7.11, 3.52, 11.39], [0.59, 2.41, 5.01], [1.74, 3.09, 13.52], [5.3, 8.18, 3.4], [6.45, 0.23, 0.58], [2.36, 12.37, 2.36], [5.06, 11.24, 13.39], [2.13, 5.98, 11.72], [9.74, 13.92, 2.53], [3.57, 12.84, 10.17], [0.3, 0.25, 11.36], [1.99, 13.92, 7.35], [1.17, 11.86, 13.23], [5.5, 6.58, 12.52], [4.29, 2.1, 6.99], [9.15, 5.35, 13.94], [7.63, 8.28, 0.74], [5.9, 13.64, 7.09], [7.78, 11.61, 9.08], [14.5, 11.72, 9.54], [5.53, 4.91, 1.04], [11.67, 12.41, 13.8], [2.75, 9.46, 10.68], [13.06, 13.12, 2.7], [10.57, 6.54, 2.84], [11.52, 2.81, 2.08], [13.24, 0.89, 8.5], [3.8, 2.8, 3.12], [2.13, 4.95, 7.89]], "Te": [[9.04, 2.95, 9.9], [10.49, 7.24, 6.57], [3.28, 10.98, 5.39], [1.37, 0.77, 1.58], [6.87, 1.7, 4.42], [1.95, 6.15, 4.11], [9.17, 10.31, 3.23], [13.45, 3.01, 0.39], [0.17, 8.92, 6.33], [6.98, 14.36, 11.45], [2.84, 8.81, 7.11]]}}, "density": {"method": "The volume that VASP's r²SCAN+rVV10 gave after the learned potential's quench.", "known_error": "It was about 4% under the measured density in 32 chalcogenide glasses and films.", "g_per_cm3": 4.36}, "thermal_conductivity": {"method": "Calculated by the harmonic theory of Allen and Feldman, in r²SCAN+rVV10 without spin, by our plane-wave PAW DFT code. That relaxed the cell's atoms again at its volume, to 0.003 eV/Å, and found its force constants by perturbation theory, at 300 eV and Γ. They were interpolated to 4×4×4 wavevectors, with the long-ranged forces of the Born charges. A mode's diffusivity sums its couplings to the others by the heat flux, and we gave that sum's delta function a Gaussian's standard deviation of 0.38 meV, which is four spacings of the lower half of the modes. The modes have Bose–Einstein statistics, and the structure is frozen at every temperature. Anharmonicity, the long free paths of sound waves, any electrons' heat and a film's interfaces are left out.", "known_error": "It usually reads low, and it failed its check on changes. For about 35 chalcogenide glasses and films at room temperature, it gave a median of about 0.75 of the measured value, and 0.6 to 1.15 for eight in ten. Most bulk selenides read about 0.7, as did Ge₂Sb₂Te₅, the best-measured film, while one laboratory's films and two Te-rich glasses mostly read high. It followed the changes among bulk Ge–Ga–Se glasses, but among like tellurides it did worse than assuming none. Other temperatures are unchecked, and many such glasses soften or crystallise below 600 K.", "at_300_k_w_per_m_k": 0.137, "along_x_y_and_z_at_300_k_w_per_m_k": [0.104, 0.152, 0.155], "by_temperature_w_per_m_k": {"100 K": 0.122, "150 K": 0.13, "200 K": 0.134, "250 K": 0.136, "300 K": 0.137, "400 K": 0.138, "500 K": 0.139, "600 K": 0.139}}, "dielectric_response": {"method": "Perturbation theory in r²SCAN+rVV10 by our DFT code, on one shifted k-point, with the ions' part from the harmonic modes at Γ. One soft mode can dominate that part in a cell.", "known_error": "These weren't checked against measurements, and defect levels in a quenched cell's gap can inflate them. In 99 chalcogenide cells the electronic constant was a median 6% above that of a method in VASP, and the static one 9%.", "electronic_dielectric_constant": 7.5, "static_dielectric_constant": 9.99, "mean_born_charges_e": {"As": 1.25, "Ge": 2.3, "Se": -1.2, "Te": -0.41}}, "run_times": ["r²SCAN+rVV10 relaxation, perturbation theory with a field and Allen–Feldman sums in our DFT code (100 atoms): 1,175 s on 16 vCPUs (AMD EPYC)."]}